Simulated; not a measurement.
{"formula": "MgScAlO4", "space_group": "R3m", "property": "elastic stiffness", "method": {"name": "r²SCAN, from the stresses under strains of about 1% with the atoms relaxed, at 0 K", "program": "dft", "known_error": "In our tests of r²SCAN on semiconductors and insulators without moments, the bulk modulus was typically 6% from the measured one (167 crystals), and the shear modulus 4%, mostly too high (57)."}, "notes": ["The constants are the independent ones, in Voigt's notation, with x along a and y in the plane of a and b.", "The first three moduli are a polycrystal's, as Hill's means of Reuss's and Voigt's bounds, and they give the sound speeds and the Debye temperature. The hydrostatic bulk modulus is a single crystal's, in the limit of zero pressure. The minimum conductivity is Cahill's estimate of what vibrations alone would carry in the same solid fully disordered, at high temperature, and isn't the crystal's.", "An elastically stable crystal can still have unstable vibrations.", "The remaining notes are on the crystal's structure and ground state.", "The gap in r²SCAN is typically 20 to 30% too narrow, by our tests."], "structure": {"cell": {"a": 3.241, "c": 24.816}, "sites": [["Mg", "3a", 0, 0, 0], ["Sc", "3a", 0, 0, 0.2125], ["Al", "3a", 0, 0, 0.4301], ["O", "3a", 0, 0, 0.0959], ["O", "3a", 0, 0, 0.355], ["O", "3a", 0, 0, 0.5046], ["O", "3a", 0, 0, 0.9203]], "relaxed_in": "r²SCAN", "starting_structure": "a calculated one from the Materials Project"}, "values": {"bulk_modulus_GPa": 180, "shear_modulus_GPa": 80.9, "young_modulus_GPa": 211, "poisson_ratio": 0.3, "elastically_stable": true, "elastic_constants_GPa": {"C11": 291, "C12": 135, "C13": 122, "C33": 283, "C44": 83.2, "C14": -8.8}, "density_g_per_cm3": 3.54, "hydrostatic_bulk_modulus_GPa": 180, "bulk_modulus_bounds_GPa": [180, 180], "shear_modulus_bounds_GPa": [80.5, 81.4], "universal_anisotropy_index": 0.06, "bulk_over_shear_modulus": 2.23, "young_moduli_along_x_y_z_GPa": [209, 209, 213], "linear_compressibilities_along_x_y_z_per_TPa": [1.77, 1.77, 2.01], "longitudinal_sound_speed_km_per_s": 9.02, "transverse_sound_speed_km_per_s": 4.78, "mean_sound_speed_km_per_s": 5.35, "debye_temperature_K": 721, "minimum_lattice_thermal_conductivity_W_per_m_K": 2.1}, "measured": ["Measured on ScAlMgO4 (rhombohedral YbFe2O4-type layered, R-3m): bulk modulus 143 GPa (300 K, high-pressure synchrotron powder XRD)."], "ground_state": {"method": "r²SCAN", "program": "dft", "energy_above_hull_meV_per_atom": 54, "magnetic_order": "none"}, "run_times": {"this_property": ["r²SCAN relaxation in a fixed cell for the elastic constants, 2 runs (7 atoms, 338 k-points, 5 steps): 8 s each on 16 vCPUs (AMD EPYC).", "r²SCAN relaxation in a fixed cell for the elastic constants, 3 runs (7 atoms, 338 k-points): from 17 s (4 steps) to 92 s (5 steps) on 4 vCPUs, summing to 2.4 min.", "Together these used 14 vCPU-minutes."]}}